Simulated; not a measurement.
{"formula": "Zn3As2O6", "space_group": "Pbam", "property": "electric field gradients and quadrupole couplings", "method": {"name": "r²SCAN", "program": "dft", "known_error": "In our tests on 74 crystals, 83 quadrupole couplings of various elements lay typically 10% from the measured ones, and within 25% four times in five, though small ones can be far off."}, "notes": ["The gradients are for atoms at rest. Vzz is the tensor's principal value of largest size. A coupling is the size of eQVzz/h, for the isotope's tabulated quadrupole moment Q (Stone, IAEA, INDC(NDS)-0833, 2021). A site's number counts its element's sites in the structure's order.", "The remaining notes are on the crystal's structure and ground state.", "The gap in r²SCAN is typically 20 to 30% too narrow, by our tests."], "caution": "Some of these results are doubtful; see the notes after them.", "values": {"sites": {"Zn1": {"Vzz_1e21_V_per_m2": 7.22, "asymmetry": 0.05, "isotope": "67Zn", "quadrupole_coupling_size_MHz": 21.3, "highest_NQR_line_MHz": 6.39}, "Zn2": {"Vzz_1e21_V_per_m2": -2.44, "asymmetry": 0.8, "isotope": "67Zn", "quadrupole_coupling_size_MHz": 7.2, "highest_NQR_line_MHz": 1.97}, "As1": {"Vzz_1e21_V_per_m2": -26.0, "asymmetry": 0.02, "Vzz_axis": "at 58° to its shortest bond (to O)", "isotope": "75As", "quadrupole_coupling_size_MHz": 196, "highest_NQR_line_MHz": 97.8}, "As2": {"Vzz_1e21_V_per_m2": -26.5, "asymmetry": 0.03, "Vzz_axis": "at 56° to its shortest bond (to O)", "isotope": "75As", "quadrupole_coupling_size_MHz": 199, "highest_NQR_line_MHz": 99.5}, "O1": {"Vzz_1e21_V_per_m2": 9.51, "asymmetry": 0.87, "isotope": "17O", "quadrupole_coupling_size_MHz": 5.89, "highest_NQR_line_MHz": 1.59}, "O2": {"Vzz_1e21_V_per_m2": 8.89, "asymmetry": 1.0, "isotope": "17O", "quadrupole_coupling_size_MHz": 5.5, "highest_NQR_line_MHz": 1.46}, "O3": {"Vzz_1e21_V_per_m2": -8.71, "asymmetry": 0.93, "isotope": "17O", "quadrupole_coupling_size_MHz": 5.39, "highest_NQR_line_MHz": 1.44}, "O4": {"Vzz_1e21_V_per_m2": -8.81, "asymmetry": 0.97, "isotope": "17O", "quadrupole_coupling_size_MHz": 5.46, "highest_NQR_line_MHz": 1.45}}}, "structure": {"cell": {"a": 6.139, "b": 14.375, "c": 7.818}, "sites": [["Zn", "4e", 0, 0, 0.1852], ["Zn", "8i", 0.067, 0.2217, 0.2844], ["As", "4g", 0.0885, 0.6254, 0], ["As", "4h", 0.2268, 0.4017, 0.5], ["O", "4g", 0.1657, 0.0614, 0], ["O", "4h", 0.164, 0.2812, 0.5], ["O", "8i", 0.0863, 0.8957, 0.3261], ["O", "8i", 0.1524, 0.6998, 0.1748]], "relaxed_in": "r²SCAN", "starting_structure": "a measured one from the Crystallography Open Database"}, "ground_state": {"method": "r²SCAN", "program": "dft", "energy_above_hull_meV_per_atom": 0, "magnetic_order": "none"}, "notes_on_the_results": {"notes": ["By Löwdin's projections, As1's p orbital along the axis of Vzz holds 1.01 electrons, and the two across it 0.58 each on average; As2's p orbital along the axis of Vzz holds 1.02 electrons, and the two across it 0.58 each on average. These counts move charge from anions to cations, so they compare only between sites with like neighbours, and to about 0.03 electron. In our tests such counts followed large changes of a gradient, but not always those of about 10%.", "Where the asymmetry is near 1, Vzz's sign and axis say little."]}, "run_times": {"this_property": ["r²SCAN single point with electric field gradients (44 atoms, 60 k-points): 22 s on 16 vCPUs (AMD EPYC).", "r²SCAN single point (44 atoms, 60 k-points): 41 s on 16 vCPUs (AMD EPYC).", "Together these used 17 vCPU-minutes."]}}